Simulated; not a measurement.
{"formula": "TmFeO3", "space_group": "P6_3cm", "property": "magnetic ground state among collinear orders", "method": {"name": "r²SCAN+U (U = 2.5 eV on Fe)", "program": "our DFT code", "known_error": "On oxides and halides with a U in our tests, it told rightly whether a magnet has a net moment or is an antiferromagnet in 158 of 184, missed measured ordered moments by 0.3 μB on average, and gave an order to 10 of 11 that really have none. Its competing phases and elements may have used any of our builds. Put on one zero, their energies agreed within 0.13 meV per atom in nine of ten, but about one magnetic run in fifty ended in another state."}, "notes": ["The moments are spins alone, and a site's is that within a sphere whose radius is about 0.4 of its atom's shortest bond.", "A label such as O1 counts that element's sites, in the structure's order.", "Tm is calculated as trivalent, with its 4f electrons held in the core, so their moment and levels are left out. Its PAW file is pslibrary's, regenerated with an added f projector that was set by agreement with VASP.", "Tm's empty 4f level may really lie below the conduction band, and narrow the gap.", "In our tests on oxides, the gap in r²SCAN with a U missed measured ones by 0.5 eV on average, and was about as often too wide as too narrow."], "caution": "Some of these results are doubtful; see the notes after them.", "values": {"magnetic_order_without_4f_moments": "antiferromagnetic", "kind_of_order_is_decided_in_this_method": false, "net_moment_without_4f_moments_μB_per_formula_unit": 0.0, "site_moments_without_4f_moments_μB": {"Fe": [3.86, -3.86], "O1": [0.08, -0.08], "O2": [0.08, -0.08], "O3": [0.11, -0.11], "O4": [0.12, -0.12]}, "list_of_orders": [{"order": "spins opposed in 2/3 of the Fe–Fe pairs at 3.47 Å, none at 6.01 Å and 5/9 at 6.16 Å", "energy_meV_per_magnetic_atom": -134}, {"order": "the ground state's order (spins opposed in 2/3 of the Fe–Fe pairs at 3.47 Å, 2/3 at 6.01 Å and 1/3 at 6.16 Å)", "energy_meV_per_magnetic_atom": -133}, {"order": "spins opposed in 2/3 of the Fe–Fe pairs at 3.47 Å, none at 6.01 Å and 4/9 at 6.16 Å", "energy_meV_per_magnetic_atom": -133}, {"order": "spins opposed in 2/3 of the Fe–Fe pairs at 3.47 Å, 2/3 at 6.01 Å and 2/3 at 6.16 Å", "energy_meV_per_magnetic_atom": -133}, {"order": "parallel spins", "energy_meV_per_magnetic_atom": 0}]}, "structure": {"cell": {"a": 5.985, "c": 11.676}, "sites": [["Tm", "2a", 0, 0, 0], ["Tm", "4b", "1/3", "2/3", 0.0437], ["Fe", "6c", 0.3339, 0, 0.2756], ["O", "2a", 0, 0, 0.2999], ["O", "4b", "1/3", "2/3", 0.2552], ["O", "6c", 0.3049, 0, 0.1101], ["O", "6c", 0.3615, 0, 0.4398]], "relaxed_in": "r²SCAN+U (U = 2.5 eV on Fe)", "starting_structure": "a calculated one from the Materials Project"}, "ground_state": {"method": "r²SCAN+U", "program": "our DFT code", "energy_above_hull_meV_per_atom": 5}, "notes_on_the_results": {"notes": ["By their coarse meshes of k-points, the list's energies can be several meV off.", "The crystal lies 5 meV per atom above another structure of this formula, a measured one (COD 2107088) in space group Pnma.", "The magnetic order is undecided, since the lowest states are too close to rank with confidence. One of them has a net moment of 1.7 μB per formula unit, and the values are for another. Spins are opposed in 2/3 of the Fe–Fe pairs at 3.46 Å. The spins form alternating (102) layers, 1.3 Å apart.", "This is the lowest state found from 15 collinear starts. The list's distances and energies, per Fe, are from rougher runs with fewer k-points, on the structure relaxed from parallel spins. With the two compared states relaxed and with the full k-points, this state lies 142 meV per Fe below parallel spins. The order that is lowest in the list has no final run to set against this one, so the pattern of the opposed spins is in doubt. In rougher runs, whose k-points may differ, another magnetic order lies only 0.1 meV per Fe above the one that is given, and has a gap in r²SCAN+U that is about 0.4 eV narrower. The list leaves out further states, from −94 up.", "By our own fit to the orders' energies, the Fe–Fe pairs at 3.47 Å favour opposed spins, yet this order has 1/3 of them parallel. So a non-collinear order, which this search leaves out, is likely to be lower.", "In its magnetic order, a distortion shifts atoms by up to 0.02 Å, which is averaged out in the structure that is given. Before that averaging, Fe has 5 O at 1.92 to 2.02 Å."]}}